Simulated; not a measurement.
{"step": "Cu(hfac)* → Cu(CF3C(O)CC(CF3)O)* + H*", "abbreviations": {"hfac": "hexafluoroacetylacetonate, C5HO2F6"}, "face": "Cu(111)", "about": "Part of a network of reactions for the thermal atomic layer deposition of Cu on itself. The slab was cut from the crystal at rev-vdW-DF2's lattice (a = 3.608 Å), and is 6.2 Å thick, with its lowest 50% of atoms held. In rev-vdW-DF2's tests of this slab with Cl, CO and an adatom, a finer k-mesh than the energies' moved an energy of adsorption by up to 0.02 eV (1.4%), a wider cell (where the site was the same) by 0.03 eV (2.2%), and more held layers by 0.04 eV (3.0%), where the percentages are of those energies' mean size.", "method": "Plane-wave PAW DFT in our DFT code. rev-vdW-DF2 made the structures and vibrations, from starts that learned potentials proposed, and r²SCAN+rVV10, optB88-vdW and RPBE are single points on those structures. optB88-vdW is close kin to rev-vdW-DF2, so their agreement shows little, and RPBE has no dispersion, so it binds large fragments too weakly. A star marks what is adsorbed. Each fragment is alone in its cell on a clean face, where a film that grows is crowded and rough. Energies are electronic, with no zero-point energy unless they say so. The slab is Cu100, with its lowest 50 atoms held, in a cell of 1.41 nm² by 25 Å, with a dipole correction. Its k-mesh is 2×2 shifted for structures and 3×3 shifted for energies, which are extrapolated from a Gaussian smearing of 0.2 eV. Each energy had a search for lower electronic states. rev-vdW-DF2's also tested for a magnet, and the other methods have spin only where it found one. Wavenumbers are with the slab held still, so by the reduced mass the stretch of a bond to one of its atoms is too low, by up to about half where that atom is much the lighter. Reactants and products are each at their lowest found, and apart, from runs that aren't among those timed here. Atoms count as bonded within 1.22 times the sum of their covalent radii plus 0.1 Å, and hollows of different stacking aren't told apart.", "search": "The learned potential PET-MAD began 18 scans and 40 guesses with the bonds half made, and refined the lowest, which it also tried at 24 other places. Another learned potential climbed from 32 copies of the lowest tops. DFT tried 4 of the lowest paths, and a lower one may exist. Moves between sites and conformers are taken to be faster than the step. One calculator jumped between all these structures, which is the likely cause of any warning on its trajectory's energy.", "known_errors": ["Against 15 barriers of small molecules on Ru, Rh, Ir and NiAl, derived from measurements (three are those of functionals that match molecular beams, one of them RPBE), the mean absolute error was 0.41 eV (46% of the mean size) in rev-vdW-DF2, 0.50 (55%) in r²SCAN+rVV10, 0.35 (39%) in optB88-vdW and 0.16 (18%) in RPBE. On average rev-vdW-DF2 put the 7 from the gas 0.56 eV (77%) too low, the 5 splittings on the surface 0.29 eV (31%) too low and the 3 recombinations 0.28 eV (22%) too high. In rev-vdW-DF2, 29 differences between them of over 0.2 eV (0.87 on average) were 58% off, and 86% had the right sign. So rev-vdW-DF2 missed our pass mark (0.2 eV and 25%, with differences under 50% off and 85% right in sign). RPBE met it. Trends between faces are barely tested. No measured case had a halogen, a precursor or a large ligand, or was on Mo or a silicide.", "In all 26 whole reactions that were checked against tabulated enthalpies (of metal halides, carbonyls and RuO₄), all four methods put the way from the gaseous precursor to the film too far uphill, by a mean 1.6 to 1.9 eV a molecule (47% to 57% of the mean size). Their spread doesn't show this error, and how it's shared among the steps is unknown.", "A random 162 steps were searched again on PET-MAD alone, about three times as hard and from another seed. In rev-vdW-DF2 its top was over 0.1 eV lower (about 14% of a typical barrier) in 24, and that much higher in 11. Only 10 of the lower ones were converged saddles that lead to the products, and those were at most 0.5 eV lower.", "As a test of the program alone, VASP made r²SCAN+rVV10 single points on the same structures for 1099 steps of smaller fragments without spin. Its barriers differed from our DFT code's by a mean 0.004 eV (0.6% of their mean size), and by at most 0.03."], "outcome": "The top is a saddle that was converged on DFT's forces, with a negative curvature along its mode. DFT relaxations from its two sides gave the structures before and after it. Those could stop at 0.05 eV/Å, so either may be a shelf and no true minimum.", "top_above_the_reactants_eV": {"rev-vdW-DF2": 2.49, "r²SCAN+rVV10": 2.36, "optB88-vdW": 2.56, "RPBE": 3.33, "range": "0.97 eV, 36% of their mean size (0.20 eV without RPBE)"}, "reaction_energy_eV": {"rev-vdW-DF2": 0.83, "r²SCAN+rVV10": 0.53, "optB88-vdW": 0.89, "RPBE": 1.6, "range": "1.07 eV, 111% of their mean size (0.36 eV without RPBE)", "signs": "agree"}, "rates": {"about": "By transition-state theory, at kT/h over the highest in free energy of the top and the two sides, with no tunnelling, diffusion or count of equivalent paths. Where two fragments meet, a constant is per site, and is to be multiplied by both coverages. The adsorbate's atoms vibrate harmonically on a rigid slab, with imaginary modes and those under 50 cm⁻¹ raised to that, which understates the entropy of what is loosely bound.", "°C": [200, 300, 400], "forward": {"rev-vdW-DF2_zero_point_change_to_the_top_eV": -0.26, "rev-vdW-DF2_prefactor_over_the_top_at_300_°C_per_s": "8.8e+12", "log10_rate_constant_per_s": {"rev-vdW-DF2": [-10.9, -6.7, -3.6], "r²SCAN+rVV10": [-9.5, -5.5, -2.6], "optB88-vdW": [-11.6, -7.2, -4.1], "RPBE": [-19.8, -14.0, -9.9], "range": [10.3, 8.5, 7.3], "range_without_RPBE": [2.1, 1.7, 1.5]}}, "backward": {"rev-vdW-DF2_zero_point_change_to_the_top_eV": -0.09, "rev-vdW-DF2_prefactor_over_the_top_at_300_°C_per_s": "3.4e+13", "log10_rate_constant_per_s": {"rev-vdW-DF2": [-3.3, -0.3, 1.8], "r²SCAN+rVV10": [-5.1, -1.8, 0.6], "optB88-vdW": [-3.4, -0.4, 1.8], "RPBE": [-4.0, -0.9, 1.4], "range": [1.8, 1.5, 1.2], "range_without_RPBE": [1.8, 1.5, 1.2]}}}, "in_rev-vdW-DF2": {"apart": {"Cu(hfac)*": "Cu to 3 Cu", "Cu(CF3C(O)CC(CF3)O)*": "Cu to 3 Cu; O to 2 Cu; C to 2 Cu", "H*": "H to 3 Cu"}, "along_the_path": {"before": {"eV_against_the_top_on_the_structures_mesh": -2.45, "parting_C4–H5_Å": 1.09, "bonded": "Cu to 3 Cu"}, "top": {"eV_against_the_top_on_the_structures_mesh": 0.0, "parting_C4–H5_Å": 1.9, "bonded": "Cu to 3 Cu; C to 1 Cu; H to 1 Cu"}, "after": {"eV_against_the_top_on_the_structures_mesh": -0.61, "parting_C4–H5_Å": 3.1, "bonded": "Cu to 3 Cu; C to 2 Cu; H to 3 Cu"}}, "at_the_top": {"bonds_to_the_slab_Å": {"Cu1–Cu(s)": [2.4, 2.43, 2.49], "C4–Cu(s)": [2.02], "H5–Cu(s)": [1.62]}, "own_bonds_Å": {"Cu1–O2": 2.08, "O2–C3": 1.26, "C3–C4": 1.45, "C4–C6": 1.45, "Cu1–O7": 2.08, "C6–O7": 1.27, "C6–C8": 1.55, "C8–F9": 1.35, "C8–F10": 1.36, "C8–F11": 1.35, "C3–C12": 1.55, "C12–F13": 1.35, "C12–F14": 1.35, "C12–F15": 1.35}, "bader_charge_e": -0.67, "bader_charges_e": {"Cu1": 0.44, "O2": -1.07, "C3": 0.85, "C4": -0.27, "C6": 0.8, "O7": -1.06, "C8": 1.75, "F9": -0.64, "F10": -0.65, "F11": -0.61, "C12": 1.76, "F13": -0.65, "F14": -0.61, "F15": -0.63}, "work_function_eV": {"clean": 5.04, "with_it": 5.44}, "d_band_centre_of_the_bonded_atoms_when_clean_eV": -2.45, "largest_move_of_a_slab_atom_Å": 0.16, "wavenumbers_cm-1": "955i 29 40 43 44 50 61 68 84 94 126 133 155 184 208 219 248 258 305 350 377 409 445 454 480 496 553 558 612 646 678 718 769 842 1015 1073 1089 1091 1103 1104 1208 1255 1372 1379 1480", "structure_Å": "Cu1 0.00 0.00 1.91; O2 -0.74 -1.65 2.93; C3 -0.07 -2.68 2.65; C4 1.21 -2.73 1.99; H5 2.16 -4.19 1.22; C6 2.12 -1.73 2.51; O7 1.78 -0.55 2.83; C8 3.47 -2.16 3.15; F9 4.43 -1.23 2.96; F10 3.95 -3.35 2.70; F11 3.27 -2.29 4.48; C12 -0.63 -3.98 3.29; F13 -0.04 -5.11 2.83; F14 -0.43 -3.92 4.62; F15 -1.96 -4.10 3.08; Cu(s) -0.19 -1.37 -0.08; Cu(s) -1.44 0.85 0.07; Cu(s) 1.11 0.90 -0.02; Cu(s) 1.10 -3.57 0.16"}}, "notes": ["Whatever has over nine atoms other than H is in a wider cell than the rest. Each energy is taken against its own cell's clean slab."], "run_times": ["a search for a fragment's poses with the learned potential PET-MAD (115 atoms): 1,420 s on 16 vCPUs (AMD EPYC).", "a search for a step's saddles with the learned potential PET-MAD (115 atoms): 1,509 s on 16 vCPUs (AMD EPYC).", "rev-vdW-DF2 search for a saddle and its ends in our DFT code, with the learned potential PET-MAD choosing the steps, 2 runs (115 atoms): 2,089 to 2,628 s each on 16 vCPUs (AMD EPYC, Intel Xeon).", "rev-vdW-DF2 relaxation of a slab in our DFT code (100 atoms): 52 s on 16 vCPUs (AMD EPYC).", "rev-vdW-DF2 single point on a slab in our DFT code, with a search for lower electronic states, 3 runs (100 to 115 atoms): 39 to 1,156 s each on 16 vCPUs (AMD EPYC, Intel Xeon).", "r²SCAN+rVV10 single point on a slab in our DFT code, with a search for lower electronic states, 2 runs (100 to 115 atoms): 264 to 1,224 s each on 16 vCPUs (AMD EPYC, Intel Xeon).", "optB88-vdW single point on a slab in our DFT code, with a search for lower electronic states, 2 runs (100 to 115 atoms): 120 to 194 s each on 16 vCPUs (AMD EPYC, Intel Xeon).", "RPBE single point on a slab in our DFT code, with a search for lower electronic states, 2 runs (100 to 115 atoms): 87 to 118 s each on 16 vCPUs (AMD EPYC, Intel Xeon).", "searches for saddles and their ends with a learned potential, and not DFT (115 atoms): 18 s on one shared H100.", "rev-vdW-DF2 force constants of an adsorbate by finite differences in our DFT code, 3 runs (115 atoms): 824 to 1,602 s each on 16 vCPUs (AMD EPYC, Intel Xeon)."]}